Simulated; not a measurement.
{"formula": "SnS2", "space_group": "Fd-3m", "property": "point defect", "of": {"defect": "Sn on S's site"}, "method": {"name": "HSE06 supercell at one k-point, with the atoms held where r²SCAN left them after a search in PBEsol, and corrected for its size", "program": "VASP 6.6.1, with our DFT code for the band gap and the permittivities, and pydefect 0.10.1 for the correction", "known_error": "This sort of defect wasn't checked systematically, but donors' levels deeper than 0.1 eV were 0.3 eV from measured ones on average, and anion vacancies' 0.5 eV."}, "notes": ["VASP then ran HSE06 on seven of the defect's structures and on the perfect cell, with the atoms held. Those are the states that were stable in r²SCAN or might become so, and the hybrid hasn't tested any other charge. The valence-band top is the perfect cell's highest level, moved by r²SCAN's step from its k-point to the true top, and the gap of 2.1 eV is HSE06's by our DFT code. These values leave out spin–orbit coupling, which hardly changes the ground state's gap.", "The remaining notes are on the crystal's structure and ground state.", "The gap in r²SCAN is typically 20 to 30% too narrow, by our tests."], "caution": "Some of these results are doubtful; see the notes after them.", "structure": {"origin_choice": 2, "cell": {"a": 10.44}, "sites": [["Sn", "16c", 0, 0, 0], ["S", "32e", 0.2469, 0.2469, 0.2469]], "relaxed_in": "r²SCAN", "starting_structure": "a calculated one from the Materials Project"}, "values": {"host_band_gap_eV": 2.08, "stable_charges": [4, 2, 0, -2], "further_charges_may_be_stable": true, "transition_levels": [{"charges": "+4/+2", "above_valence_band_eV": 1.3, "below_conduction_band_eV": 0.78}, {"charges": "+2/0", "above_valence_band_eV": 1.75, "below_conduction_band_eV": 0.32}, {"charges": "0/-2", "above_valence_band_eV": 2.06, "below_conduction_band_eV": 0.01}]}, "ground_state": {"method": "r²SCAN", "program": "our DFT code", "energy_above_hull_meV_per_atom": 0, "magnetic_order": "none"}, "notes_on_the_results": {"notes": ["Charges from +4 to −2 were calculated, in a supercell of 48 atoms whose images lie 10.4 Å apart. There, at one mean-value k-point, away from Γ, VASP relaxed 22 defect structures with PBEsol, and then, with r²SCAN, the best at each charge that the defect held. A relaxation stops, often at its first step in the second functional, once it is predicted to gain under 4 meV more in the first or 8 meV in the second, and that gain is counted. One that runs out of steps may have up to 50 meV left. The size correction (after Kumagai and Oba) uses a static permittivity of 12.6.", "As the Fermi level rises through the gap, the defect's charge goes from +4 to +2, then 0, then −2. (+4/+2) lies 1.30 eV above the valence-band top and 0.78 eV below the conduction-band bottom. It takes more than one electron at once, but there the charge +3 lies 0.06 eV higher, so near that a negative U isn't shown. (+2/0) lies 1.75 eV above the valence-band top and 0.32 eV below the conduction-band bottom. It takes more than one electron at once, but there the charge +1 lies 0.10 eV higher, so near that a negative U isn't shown. (0/−2) lies 2.06 eV above the valence-band top and 0.01 eV below the conduction-band bottom. It takes more than one electron at once, but there the charge −1 lies 0.10 eV higher, so near that a negative U isn't shown.", "Counting from the valence-band top, the study from r²SCAN's energies, in the same gap, has (+4/+2) at 1.27 eV; (+2/0) at 1.72 eV; (0/−2) at 2.06 eV.", "At a charge of −2, it has 3 Sn at 2.88 to 2.92 Å and 3 S at 3.35 to 3.41 Å, where S had 3 Sn at 2.58 Å, and lies 0.5 Å off the site. At a charge of 0, it has 3 S at 2.59 to 2.64 Å, where S had 3 Sn at 2.58 Å (of which 3 Sn are now 3.67 to 4.15 Å away), and lies 1.7 Å off the site. At a charge of +2, it has 3 S at 2.61 Å, where S had 3 Sn at 2.58 Å (of which 3 Sn are now 3.51 to 4.19 Å away), and lies 1.7 Å off the site. At a charge of +4, it has 3 S at 2.58 Å, where S had 3 Sn at 2.58 Å (of which 3 Sn are now 4.05 Å away), and lies 1.7 Å off the site.", "That near the conduction-band bottom, and at so high a charge, (0/−2) may not lie in the gap at all, given the error of the correction for the cell's size.", "No charge more positive than +4 was calculated, though it may reach one, so a level may be missing. Only the nearest neighbours are listed, so longer bonds may be left out.", "Another form of this crystal is 4 meV per atom lower, so this one may be unstable to a distortion that this supercell can't hold."]}, "run_times": {"this_property": ["Our DFT code, HSE06 single point (12 atoms, 3×3×3 k-mesh): 15 s on 16 vCPUs (AMD EPYC).", "Our DFT code, HSE06 single point with band energies (12 atoms, 3×3×3 k-mesh, bands at 1 k-point): 16 s on 16 vCPUs (AMD EPYC).", "Our DFT code, r²SCAN single point with band energies (12 atoms, 4×4×4 k-mesh, bands at 4 k-points): 7 s on 4 vCPUs (Intel Xeon 6975P-C).", "Our DFT code, r²SCAN DFPT Γ-point phonons, permittivity and Born charges with their ground state (12 atoms, 4×4×4 k-mesh, further k-points of its own for the field's response): 62 s on 4 vCPUs (Intel Xeon 6975P-C).", "pydefect, finite-size charge corrections, 32 runs: 2 to 3 s each on 4 vCPUs, summing to 76 s.", "Its runs, timed or not, include those on the perfect crystal, and the semilocal search for the defect's structures."]}}